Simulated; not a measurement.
{"material": "amorphous Ti₁O₁.₂₂N₀.₅₂ on Ge", "family": "amorphous insulators on silicon, germanium and other cubic channels", "design": {"channel": "Ge", "host": "Ti", "guest": null, "share": 0.5, "nitrogen": 0.3}, "what": "band alignment of amorphous Ti₁O₁.₂₂N₀.₅₂ and Ge(001), as the mean of 10 stacks", "method": "A stack is periodic, with two abrupt interfaces on Ge(001), and has no native oxide, interlayer or hydrogen. No fixed charge is added. The insulator has just enough extra anions to take the electrons of the faces' cut bonds. The insulator was melted and quenched between the faces by the learned potential PET-MAD, with every mass set to 25 u, under restraints that keep the channel whole, its back bonds free of anions, the anions apart and the film unpolarised. Then r²SCAN relaxed it for up to about eight steps at one k-point, with the channel's inner planes held, and lined up the two sides by the potentials at their atoms. The insulator's edges are medians over 6 cells of the glass alone, which PET-MAD quenched and r²SCAN relaxed. They are from PBE0 with 1/ε∞ of exact exchange, in one snapshot of PET-MAD's zero-point and 300 K vibrations. The channel's edges are HSE06's at r²SCAN's lattice, with the valence edge raised as spin–orbit coupling raises r²SCAN's. The code is our DFT code, but for the channel's lattice and spin–orbit shift and the glass's ε∞, which are VASP's. VASP is version 6.6.1, in our patched build r9 for the channel, and our patched build r10 for the permittivity. Stacks and cells of the glass are tested by their structures, with limits of our own, and those that fail are left out of the means. A stack fails if no chain of bonds leads through its insulator, if it holds a molecule of N₂, or if it partly crystallised. A cell of the glass fails for either of the last two reasons, and also counts as partly crystallised if neighbouring cations' bond-order vectors q₆ overlap by over 0.5 on average. One with a bond between two anions is also run in r²SCAN on 2×2×2 k-points, and fails unless it has a gap of at least 0.5 eV there. Any that fail several tests are counted under only one. The method's own check against measurements was made without these tests. In 1 of the 6 cells of the glass that count, the conduction edge passes over a different number of empty levels in the snapshot than at rest, so its shift with the vibrations is partly a change of level. PET-MAD gives forces in two ways, as the gradient of its energy and by a quicker direct prediction, which needn't agree with it. The glass alone was quenched with the gradient. The stacks, and the glasses in the method's own check against measurements, were quenched with the direct forces. On average, the middles of the stacks' films are 96% as dense as the glass. In 5 of the 10 stacks that count, the potential bends inside the channel as if that had lost electrons to the film. The optical permittivity is from r²SCAN in VASP.", "check_against_measurements": {"summary": "This method failed its check, against internal photoemission from one group on 12 channels and photoemission from seven groups on silicon. Between channels, a change in the insulator's conduction edge over the channel's valence edge was 0.68 eV off (root mean square), where 0.5 was allowed and predicting no change gives 0.70. A change of insulator was 0.69 eV off for electrons, against 0.64, and 0.87 for holes, against 0.92. Without silica, both were about twice as far off as predicting no change. Against internal photoemission, the conduction edges of insulators other than silica lay 0.5 eV too low on silicon, on average, and 0.5 eV too high on germanium. Barriers for holes were 0.7 eV too high on average, and Al₂O₃'s and HfO₂'s on silicon 0.9 to 2.3 eV too high. Nine of the alloy channels weren't compared, SiGe among them. The channel's gap, which the barrier for electrons subtracts, is unchecked, as are the density, the permittivity and the bonds.", "properties": {}}, "caveats": ["The potential feels no long-range field, and it sets where the ions near the interface end up, and so the interface's dipole. Melting eight pairs again in r²SCAN moved their mean barriers by up to 0.7 eV, and the standard errors leave that out.", "A stack has a gap if r²SCAN gives it over 0.3 eV at its one k-point. The others are averaged in, and the mean is unsound if they are the majority.", "By our own rule, a cell is partly crystallised if its cations' strongest Bragg peak is over half a perfect crystal's. Glassy ones have 0.15 to 0.4 of it, and some lie between.", "The hybrid's gaps of these glasses can miss those of real films by about 2 eV either way. Silica's is 9.9 eV against a measured 8.9 (Afanas'ev and Stesmans, 2000)."], "percent_of_stacks_with_a_gap": 90.0, "channel_gap_ev": 0.618, "values": {"electron_barrier_ev": 0.798, "hole_barrier_ev": 1.723, "insulator_gap_ev": 3.138, "density_g_cm3": 3.604, "optical_permittivity": 6.176}, "standard_errors_of_sampling": {"electron_barrier_ev": 0.085, "hole_barrier_ev": 0.079, "insulator_gap_ev": 0.074, "density_g_cm3": 0.023, "optical_permittivity": 0.118}, "standard_deviation_between_stacks_ev": 0.218, "with_the_glass_edges_from": {"r2scan": {"electron_barrier_ev": 0.348, "hole_barrier_ev": 1.432}, "hse06": {"electron_barrier_ev": 0.834, "hole_barrier_ev": 1.881}, "dielectric_dependent_pbe0_at_rest": {"electron_barrier_ev": 0.9, "hole_barrier_ev": 1.863}}, "tests_of_the_structures": {"stacks": {"calculated": 10, "passed": 10}, "cells_of_the_glass": {"calculated": 6, "passed": 6}}, "definitions": "The barrier for holes is the channel's valence edge less the insulator's, and that for electrons is the insulator's conduction edge less the channel's. By our own rule, the glass's valence edge passes over one filled level for every 20 anions, which in oxides usually puts it 0.2 to 0.7 eV under the highest, and with nitrogen can put it further. Its conduction edge passes over up to as many empty levels that are spread over fewer than ten atoms.", "run_times": ["r²SCAN and HSE06 on the channel's crystal in our DFT code (8 atoms): 44 s on 16 vCPUs (Intel Xeon).", "melt and quench of the insulator on the channel with PET-MAD, 10 runs (236 atoms): 527 to 1,369 s each on 16 vCPUs (AMD EPYC, Intel Xeon).", "r²SCAN relaxation of the stack in our DFT code, 10 runs (236 atoms): 321 to 758 s each on 16 vCPUs (AMD EPYC, Intel Xeon).", "melt, quench and vibrations of the glass with PET-MAD, on its energy's gradient, 6 runs (107 atoms): 3,206 to 3,387 s each on 4 vCPUs (AMD EPYC).", "r²SCAN relaxation of the glass in our DFT code, 6 runs (107 atoms): 161 to 536 s each on 16 vCPUs (AMD EPYC, Intel Xeon).", "levels of the glass in our DFT code, once with HSE06 and twice with dielectric-dependent PBE0, 6 runs (107 atoms): 303 to 820 s each on 16 vCPUs (AMD EPYC, Intel Xeon)."]}